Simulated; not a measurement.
{"formula": "Sr2MgZn3Ge4", "space_group": "P-4m2", "property": "electric field gradients and quadrupole couplings", "method": {"name": "r²SCAN", "program": "dft", "known_error": "In our tests on 74 crystals, 83 quadrupole couplings of various elements lay typically 10% from the measured ones, and within 25% four times in five, though small ones can be far off."}, "notes": ["The gradients are for atoms at rest. Vzz is the tensor's principal value of largest size. A coupling is the size of eQVzz/h, for the isotope's tabulated quadrupole moment Q (Stone, IAEA, INDC(NDS)-0833, 2021). A site's number counts its element's sites in the structure's order."], "caution": "Some of these results are doubtful; see the notes after them.", "values": {"sites": {"Sr": {"Vzz_1e21_V_per_m2": 2.28, "asymmetry": 0.37, "isotope": "87Sr", "quadrupole_coupling_size_MHz": 16.8, "highest_NQR_line_MHz": 2.77}, "Mg": {"Vzz_1e21_V_per_m2": -0.77, "asymmetry": 0.0, "isotope": "25Mg", "quadrupole_coupling_size_MHz": 3.7, "highest_NQR_line_MHz": 1.11}, "Zn1": {"Vzz_1e21_V_per_m2": -0.84, "asymmetry": 0.0, "Vzz_axis": "along c", "isotope": "67Zn", "quadrupole_coupling_size_MHz": 2.48, "highest_NQR_line_MHz": 0.745}, "Zn2": {"Vzz_1e21_V_per_m2": -2.71, "asymmetry": 0.07, "Vzz_axis": "along c (towards a neighbouring Ge)", "isotope": "67Zn", "quadrupole_coupling_size_MHz": 8.0, "highest_NQR_line_MHz": 2.4}, "Ge1": {"Vzz_1e21_V_per_m2": -13.7, "asymmetry": 0.0, "isotope": "73Ge", "quadrupole_coupling_size_MHz": 64.8, "highest_NQR_line_MHz": 10.8}, "Ge2": {"Vzz_1e21_V_per_m2": -14.5, "asymmetry": 0.0, "isotope": "73Ge", "quadrupole_coupling_size_MHz": 68.8, "highest_NQR_line_MHz": 11.5}, "Ge3": {"Vzz_1e21_V_per_m2": -6.52, "asymmetry": 0.44, "isotope": "73Ge", "quadrupole_coupling_size_MHz": 30.9, "highest_NQR_line_MHz": 5.07}}}, "structure": {"cell": {"a": 4.39, "c": 10.852}, "sites": [["Sr", "2g", 0, 0.5, 0.2576], ["Mg", "1a", 0, 0, 0], ["Zn", "1b", 0.5, 0.5, 0], ["Zn", "2g", 0, 0.5, 0.6304], ["Ge", "1c", 0.5, 0.5, 0.5], ["Ge", "1d", 0, 0, 0.5], ["Ge", "2g", 0, 0.5, 0.8593]], "relaxed_in": "r²SCAN", "starting_structure": "a calculated one from the Alexandria database"}, "ground_state": {"method": "r²SCAN", "program": "dft", "energy_above_hull_meV_per_atom": 1, "magnetic_order": "none"}, "notes_on_the_results": {"notes": ["At Sr, Mg, Ge1, Ge2 and Ge3, a coarser mesh of k-points may change the gradient by up to a quarter, or by 0.04 × 10²¹ V/m² where it is small."]}, "run_times": {"this_property": ["r²SCAN single point with electric field gradients, 2 runs (10 atoms): 21 s (968 k-points) and 27 s (1,960 k-points) on 16 vCPUs (AMD EPYC)."]}}